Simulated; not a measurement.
{"series": "Cu(hfac)(cod)* → Cu(CF3C(O)CC(CF3)O)(cod)* + H* (cod is 1,5-cyclooctadiene, C8H12) (hfac is hexafluoroacetylacetonate, C5HO2F6) on θ-CuAl₂(001)", "what_changes": "the layer that covers the face", "about": "These values are gathered from the members' own records, and the series may have further members that aren't given here. A pair of members is compared in the methods that have both. The methods disagree on it if two put it in opposite orders, each by more than any stated margin, and it's otherwise too close to tell if one is within that margin. Signs are counted likewise. A percentage is null where the mean size is within the margin. Agreement between methods doesn't show that they're right.", "quantities": [{"quantity": "the top above the free molecule, in eV", "methods_and_checks": ["Plane-wave PAW DFT. rev-vdW-DF2 made the structures and vibrations, from starts that learned potentials proposed, and r²SCAN+rVV10, optB88-vdW and RPBE are single points on those structures. optB88-vdW is close kin to rev-vdW-DF2, so their agreement shows little. RPBE has no dispersion, so it binds large fragments too weakly, to the slab and to each other. A star marks what is adsorbed. Energies are electronic, with no zero-point energy unless they say so. PET-MAD ran with D3 dispersion. A covered cell keeps its whole layer, and no barrier to getting through that is counted. Against 15 barriers of small molecules on Ru, Rh, Ir and NiAl, derived from measurements (three are those of functionals that match molecular beams, one of them RPBE), the mean absolute error was 0.41 eV (46% of the mean size) in rev-vdW-DF2, 0.50 (55%) in r²SCAN+rVV10, 0.35 (39%) in optB88-vdW and 0.16 (18%) in RPBE. On average rev-vdW-DF2 put the 7 from the gas 0.56 eV (77%) too low, the 5 splittings on the surface 0.29 eV (31%) too low and the 3 recombinations 0.28 eV (22%) too high. In rev-vdW-DF2, 29 differences between them of over 0.2 eV (0.87 on average) were 58% off, and 86% had the right sign. So rev-vdW-DF2 missed our pass mark (0.2 eV and 25%, with differences under 50% off and 85% right in sign). RPBE met it. Trends between faces are barely tested. No measured case had a halogen, a precursor or a large ligand, or was on Mo or a silicide. That check is of clean faces. Among spectators only two values were checked, water's binding among O on Ru and CO's barrier to burning among O on Rh (with 0.44 of a layer, against the measured 0.5), and the mean absolute error was 0.18 eV (20% of the mean size) in rev-vdW-DF2, 0.33 (37%) in r²SCAN+rVV10, 0.18 (21%) in optB88-vdW and 0.27 (30%) in RPBE. These are too few for a pass."], "members": [{"member": "none", "r²SCAN+rVV10": -1.19, "optB88-vdW": -1.39, "RPBE": 1.21}, {"member": "CH3CH(CH2)CH3*, 3 in the cell, or 1.6 a nm² (CH3CH(CH2)CH3 is isobutyl, C4H9)", "note": "Its own record lists doubts. ", "r²SCAN+rVV10": -1.44, "optB88-vdW": -1.72, "RPBE": 1.73}, {"member": "hfac*, 3 in the cell, or 1.6 a nm² (hfac is hexafluoroacetylacetonate, C5HO2F6)", "note": "Its own record lists doubts. ", "rev-vdW-DF2": -0.34, "r²SCAN+rVV10": -0.69, "optB88-vdW": -0.8, "RPBE": 2.78}, {"member": "C2H5*, 7 in the cell, or 3.8 a nm²", "note": "Its own record lists doubts. ", "rev-vdW-DF2": 0.07, "r²SCAN+rVV10": -0.58, "optB88-vdW": -0.25, "RPBE": 3.86}, {"member": "CH3*, 7 in the cell, or 3.8 a nm²", "note": "Its own record lists doubts.", "rev-vdW-DF2": -0.84, "optB88-vdW": -1.18, "RPBE": 2.03}, {"member": "H*, 25 in the cell, or 13.7 a nm²", "note": "Its own record lists doubts. ", "rev-vdW-DF2": -0.09, "r²SCAN+rVV10": 0.04, "optB88-vdW": -0.51, "RPBE": 3.21}, {"member": "Al*, 29 in the cell, or 15.9 a nm²", "note": "Its own record lists doubts.", "rev-vdW-DF2": -0.5, "r²SCAN+rVV10": -0.54, "optB88-vdW": -0.85, "RPBE": 1.83}, {"member": "Cu*, 40 in the cell, or 21.9 a nm²", "note": "Its own record lists doubts. ", "r²SCAN+rVV10": -1.45, "optB88-vdW": -0.77, "RPBE": 1.46}]}]}